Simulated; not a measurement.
{"formula": "Zn2FeWO6", "space_group": "P1", "property": "electronic permittivity and Born charges", "method": {"name": "HSE06 perturbation theory, with the ions held, on the structure from r²SCAN+U (U = 2.5 eV on Fe and 3 eV on W), in its magnetic order", "program": "dft", "known_error": "In our tests of HSE06 on 15 magnetic insulators, beside four in which it gave no value or didn't finish, the electronic permittivity was typically 6% from the measured one, and no crystal's mean error was much over 10%, except in two compounds of Eu, whose values were 20 and 51% too high."}, "notes": ["The indices and the reflectance, at normal incidence, hold well below the gap and above the vibrations, and the polarisability is by Clausius and Mossotti's relation. A single permittivity is a mean over directions, and the single index and the reflectance follow from the mean electronic permittivity. The principal indices are listed lowest first, and the birefringence is their spread.", "Tensors have x along a and y in the plane of a and b, and a Born tensor is that of the atom at its site's listed position, with a row for each direction of the field. An element's sites are numbered in the structure's order.", "The structure's stability wasn't tested in HSE06.", "The values leave out spin–orbit coupling.", "The remaining notes are on the crystal's structure and ground state.", "In our tests on oxides, the gap in r²SCAN with a U missed measured ones by 0.5 eV on average, and was about as often too wide as too narrow.", "r²SCAN+U can choose the wrong magnetic order, or give one to a crystal that really has none."], "values": {"electronic_permittivity": 4.85, "refractive_index": 2.2, "principal_refractive_indices": [2.166, 2.206, 2.232], "birefringence": 0.066, "reflectance_below_the_gap": 0.141, "electronic_polarisability_Å3_per_formula_unit": 14.6, "electronic_permittivity_tensor": [[4.84, 0.05, 0.04], [0.05, 4.88, -0.13], [0.04, -0.13, 4.81]], "born_charges_e": [{"site": "Zn1", "mean": 2.26, "tensor": [[2.52, -0.18, 0.01], [0.24, 2.53, 0.02], [-0.04, -0.05, 1.72]]}, {"site": "Zn2", "mean": 2.54, "tensor": [[2.39, -0.39, 0.02], [0.37, 2.39, -0.08], [0, 0.01, 2.83]]}, {"site": "Fe", "mean": 2.62, "tensor": [[2.88, 0.29, -0.23], [-0.47, 2.35, 0.14], [-0.32, 0.04, 2.64]]}, {"site": "W", "mean": 7.53, "tensor": [[7.54, 0.13, -0.1], [-0.07, 7.54, -0.16], [0.03, -0.24, 7.52]]}, {"site": "O1", "mean": -2.49, "tensor": [[-3.08, 0.14, -1.1], [0.05, -1.79, -0.22], [-0.85, -0.26, -2.61]]}, {"site": "O2", "mean": -2.51, "tensor": [[-2.14, 0.47, 0.73], [0.52, -2.77, -0.81], [0.77, -0.61, -2.63]]}, {"site": "O3", "mean": -2.49, "tensor": [[-2.11, -0.8, 0.73], [-0.87, -3.15, 1.1], [0.77, 1.26, -2.23]]}, {"site": "O4", "mean": -2.5, "tensor": [[-2.23, -0.6, 0.48], [-0.61, -2.65, 1.12], [0.33, 0.97, -2.62]]}, {"site": "O5", "mean": -2.51, "tensor": [[-2.22, 0.84, 0.77], [0.83, -2.95, -1.15], [0.77, -1.23, -2.36]]}, {"site": "O6", "mean": -2.44, "tensor": [[-3.56, 0.1, -1.31], [0, -1.5, 0.03], [-1.45, 0.12, -2.26]]}]}, "structure": {"cell": {"a": 5.173, "b": 5.198, "c": 5.505, "alpha": 91.32, "beta": 117.14, "gamma": 119.27}, "sites": [["Zn", "1a", 0, 0, 0], ["Zn", "1a", 0.0673, 0.534, 0.6097], ["Fe", "1a", 0.485, 0.2409, 0.736], ["W", "1a", 0.4946, 0.748, 0.2449], ["O", "1a", 0.0117, 0.6405, 0.9567], ["O", "1a", 0.3155, 0.3617, 0.9542], ["O", "1a", 0.3262, 0.4987, 0.4425], ["O", "1a", 0.5921, 0.9462, 0.965], ["O", "1a", 0.6052, 0.113, 0.4529], ["O", "1a", 0.9393, 0.8259, 0.4436]], "relaxed_in": "r²SCAN+U (U = 2.5 eV on Fe and 3 eV on W)", "starting_structure": "a calculated one from the Alexandria database"}, "ground_state": {"method": "r²SCAN+U", "program": "dft", "energy_above_hull_meV_per_atom": 64, "magnetic_order": "antiferromagnetic"}, "run_times": {"this_property": ["HSE06 single point (20 atoms, 24 k-points, spin-polarised): 13 min on 16 vCPUs (Intel Xeon).", "HSE06 DFPT permittivity and Born charges with their ground state (20 atoms, 24 k-points, spin-polarised): 32 min on 32 vCPUs (Intel Xeon).", "Together these used 21 vCPU-hours."]}}